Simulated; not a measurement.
{"material": "amorphous Si₇₀N₁₉H₁₁ at 2.304 g/cm³", "nominal_atomic_percent": {"H": 11.0, "N": 19.0, "Si": 70.0}, "how_its_cells_were_made": "Learned potentials (NEPs) cooled 6 melts of about 107 atoms (starting temperature 3000 to 3600 K) at 6.6 to 29 K/ps, at the stated density. Of several coolings of each, the amorphous one of lowest energy was annealed by the learned potential PET-MAD. The amorphous ones were 6 from NEP89. VASP, in r²SCAN+rVV10 without spin, then relaxed each glass's atoms at 0 K. Springs hindered gas molecules from forming while it was hot. The density is an input. So fast a quench leaves far more dangling bonds than a real film has, and the composition may really crystallise or unmix.", "cells": 6, "density": {"method": "It's an input.", "g_per_cm3": 2.3}, "pressure": {"method": "The static pressure at that density, in r²SCAN+rVV10 by our DFT code.", "known_error": "It was within 1.5 GPa of VASP's in 19 films. It depends on the quench, and isn't a prediction of a deposited film's stress.", "gpa": -1.1}, "thermal_conductivity": {"method": "Calculated by the harmonic theory of Allen and Feldman, in r²SCAN+rVV10 without spin, by our plane-wave PAW DFT code. That relaxed each cell's atoms again at its volume, to 0.003 eV/Å, and found its force constants by perturbation theory, at 500 eV and the k-point (¼, ¼, ¼). They were interpolated to 4×4×4 wavevectors, with the long-ranged forces of the Born charges. Those forces are left out in cells 1, 2, 3, 4 and 6, where the filled and empty levels at that k-point, which may be a defect's, lie within 0.5 eV, and the levels there are smeared by 0.05 eV. A mode's diffusivity sums its couplings to the others by the heat flux, and we gave that sum's delta function a Gaussian's standard deviation of 1.2 to 1.3 meV, which is four spacings of the lower half of the modes. The modes have Bose–Einstein statistics, and the structure is frozen at every temperature. Anharmonicity, the long free paths of sound waves, any electrons' heat and a film's interfaces are left out.", "known_error": "It failed its check, and can read far too low. For 17 films of silicon nitride, silicon and carbon at room temperature, it gave a median 0.7 of the measured value, and 0.4 to 1.0 for eight in ten. It told them apart no better than one constant does. Hydrogenated silicon came out at a third of the measured value, and a bulk diamond-like carbon at under a tenth. Three carbon films read 0.8 to 1.5 at room temperature, and 0.4 to 0.9 at 100 K.", "numerical_tests": "In tests on ten networks' cells, more k-points moved the value at 300 K by 1% or less, and the Born charges' forces by up to 3%. Twice the atoms raised silicon's by 11%. VASP's force constants, with our own sum, agreed within about 1% in one cell.", "cautions": ["Some of these results are doubtful; see the notes after them."], "at_300_k_w_per_m_k": 0.707, "its_standard_error_over_the_cells": 0.01, "by_cell_at_300_k_w_per_m_k": {"1": 0.679, "2": 0.697, "3": 0.699, "4": 0.704, "5": 0.758, "6": 0.704}, "thermal_diffusivity_at_300_k_mm2_per_s": 0.405, "by_temperature_w_per_m_k": {"100 K": 0.394, "150 K": 0.536, "200 K": 0.621, "250 K": 0.673, "300 K": 0.707, "400 K": 0.745, "500 K": 0.766, "600 K": 0.777}, "notes_on_the_results": {"cautions": ["In cells 1, 2, 3, 4 and 5, halving or doubling the Gaussian changes the value at 100 K by 11 to 16%."]}}, "minimum_thermal_conductivity": {"method": "Cahill and Pohl's formula, for comparison, with the speeds of sound from Voigt's averages of VASP's r²SCAN+rVV10 elastic constants. For those a learned potential proposed how the ions follow a strain.", "known_error": "For 17 films, the value at 300 K was a median 0.75 of the measured one, and 0.55 to 1.5 for eight in ten. It told them apart no better than one constant does.", "longitudinal_and_transverse_speeds_km_per_s": [7.71, 4.57], "at_300_k_w_per_m_k": 1.2, "at_high_temperature_w_per_m_k": 1.5}, "thermodynamics": {"method": "Our harmonic sums over the same r²SCAN+rVV10 modes of our DFT code, at constant volume.", "known_error": "They weren't checked against measurements. They leave out anharmonicity, expansion, the glass transition and the configurational entropy.", "heat_capacity_j_per_g_k": {"100 K": 0.269, "150 K": 0.439, "200 K": 0.575, "250 K": 0.679, "300 K": 0.757, "400 K": 0.862, "500 K": 0.927, "600 K": 0.969}, "vibrational_entropy_at_300_k_j_per_k_and_mole_of_atoms": 15.9, "zero_point_energy_mev_per_atom": 91.3}, "vibrations": {"method": "Our sums over the same harmonic r²SCAN+rVV10 modes and Allen–Feldman diffusivities of our DFT code, with the cells pooled. A participation ratio is 1 where all atoms share a mode's energy equally.", "known_error": "They weren't checked against measurements. In four cells of various glasses, VASP's wavenumbers agreed within about 5 cm⁻¹ (root mean square). So small a cell describes the lowest band poorly, and overstates a localised mode's participation ratio.", "columns": ["per cent of the modes", "their mean diffusivity in mm²/s", "per cent of the conductivity at 300 K", "their mean participation ratio at Γ", "per cent of the infrared intensity at Γ, by the Born charges of cell 5"], "by_wavenumber_per_cm": {"0 to 200": [21.1, 0.725, 53.7, 0.41, 0.8], "200 to 400": [28.9, 0.419, 37.2, 0.44, 3.2], "400 to 600": [25.8, 0.131, 8.3, 0.27, 8.2], "600 to 800": [9.0, 0.035, 0.5, 0.08, 25.1], "800 to 1000": [10.2, 0.037, 0.4, 0.08, 53.5], "1000 to 1200": [1.2, 0.016, 0.0, 0.04, 1.4], "1200 to 1400": [0.2, 0.001, 0.0, 0.02, 0.0], "1400 to 1600": [0.1, 0.0, 0.0, 0.01, 0.0], "1600 to 1800": [0.1, 0.0, 0.0, 0.01, 0.0], "1800 to 2000": [0.1, 0.0, 0.0, 0.01, 0.0], "2000 to 2200": [2.2, 0.002, 0.0, 0.01, 6.1], "2200 to 2400": [0.9, 0.001, 0.0, 0.01, 1.6], "3200 to 3400": [0.2, 0.0, 0.0, 0.01, 0.0], "3400 to 3600": [0.1, 0.0, 0.0, 0.01, 0.0]}}, "run_times": ["r²SCAN+rVV10 relaxation, perturbation theory and Allen–Feldman sums in our DFT code, 5 runs (106 to 107 atoms): 641 to 826 s each on 16 vCPUs (AMD EPYC).", "r²SCAN+rVV10 relaxation, perturbation theory with a field and Allen–Feldman sums in our DFT code (107 atoms): 886 s on 16 vCPUs (AMD EPYC)."]}